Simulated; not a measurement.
{"formula": "BaPdCl4", "space_group": "Pbcn", "property": "pair of antisites", "of": {"defect": "Ba and Pd on each other's sites", "charge": 0}, "method": {"name": "r²SCAN+rVV10 supercell, relaxed in a fixed cell", "program": "dft", "known_error": "It wasn't checked against measurement; in our tests larger cells changed it by up to 0.52 eV, and may change it by more where the two atoms aren't neighbours or leave their sites."}, "notes": ["Only the neutral defect was calculated, though in a crystal with a gap a charged one may cost less.", "The remaining notes are on the crystal's structure and ground state.", "In our tests on compounds of Rh, Ir, Pd, Pt or Au with oxygen or a halogen, the gap in r²SCAN+rVV10 was typically 30 to 50% narrower than HSE06's, which may itself be too wide."], "caution": "Some of these results are doubtful; see the notes after them.", "structure": {"cell": {"a": 6.849, "b": 12.544, "c": 7.408}, "sites": [["Ba", "4c", 0, 0.352, 0.25], ["Pd", "4a", 0, 0, 0], ["Cl", "8d", 0.1094, 0.1734, 0.5318], ["Cl", "8d", 0.2057, 0.4361, 0.6085]], "relaxed_in": "r²SCAN+rVV10", "starting_structure": "a measured one from the Crystallography Open Database"}, "values": {"energy_to_exchange_two_nearby_atoms_eV": null}, "ground_state": {"method": "r²SCAN+rVV10", "program": "dft", "energy_above_hull_meV_per_atom": 16, "magnetic_order": "none"}, "notes_on_the_results": {"notes": ["Its energy isn't settled. Of the 39 atoms over 5.0 Å away, it moves 13 by more than the 0.5 Å that is allowed. The largest such move is Cl's 0.86 Å, so the supercell may be too small for it, or the crystal unstable. In a supercell of 72 atoms that repeats every 10.1 Å, the calculation gave 2.40 eV for the exchange of Ba–Pd (4.31 Å). A lone swap's energy in this crystal may be very different, so nothing here counts as a value. A learned potential (PET-OMat) gave DFT its first guess."]}, "run_times": {"this_property": ["The learned potential PET-OMat, relaxations of a supercell with an antisite pair (72 atoms, 2 defect positions): 1.7 min on 16 vCPUs (AMD EPYC).", "r²SCAN+rVV10 relaxation in a fixed cell, 5 runs (72 atoms, 4 k-points): from 42 s (7 steps) to 76 s (12 steps) on 16 vCPUs (AMD EPYC), summing to 4.5 min.", "r²SCAN+rVV10 single point, 10 runs: from 11 s (24 atoms, 36 k-points) to 66 s (72 atoms, 4 k-points, spin-polarised) on 16 vCPUs (AMD EPYC), summing to 7.2 min.", "r²SCAN+rVV10 single point (24 atoms, 12 k-points): 18 s on 4 vCPUs (AMD EPYC).", "Together these used 3.6 vCPU-hours.", "Its runs, timed or not, include those on the perfect crystal."]}}